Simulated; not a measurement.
{"formula": "YNiF5", "space_group": "C2/c", "property": "altermagnetism and spin splitting", "method": {"name": "r²SCAN+U (U = 2.4 eV on Ni)", "program": "dft", "known_error": "Its classing of a given order agreed with a second analysis for all 137 antiferromagnets in our tests, and r²SCAN overstated the largest splitting by 40% in the one metal that we set against photoemission (Yang et al., arXiv:2405.12575)."}, "notes": ["These values belong to the calculated collinear order, which may well not be the real one, and another order would have others.", "The remaining notes are on the crystal's structure and ground state.", "In our tests on five chlorides and bromides, the gap in r²SCAN with a U was up to 1.5 eV too narrow. We have tested no fluoride, whose gap may be several eV too narrow.", "r²SCAN+U can choose the wrong magnetic order, or give one to a crystal that really has none."], "caution": "Some of these results are doubtful; see the notes after them.", "structure": {"cell": {"a": 8.955, "b": 6.537, "c": 7.511, "beta": 114.64}, "sites": [["Y", "4e", 0, 0.4449, 0.25], ["Ni", "4a", 0, 0, 0], ["F", "4e", 0, 0.1017, 0.25], ["F", "8f", 0.0104, 0.3099, 0.9655], ["F", "8f", 0.2398, 0.026, 0.6242]], "relaxed_in": "r²SCAN+U (U = 2.4 eV on Ni)", "starting_structure": "a calculated one from the Alexandria database"}, "values": {"is_altermagnet": true, "largest_spin_moment_within_a_sphere_μB": 1.75, "wave_type": "d", "mean_splitting_in_the_top_1_eV_of_filled_states_eV": 0.013, "mean_splitting_in_the_bottom_1_eV_of_empty_states_eV": 0.003, "largest_splitting_in_those_filled_states_eV": 0.083, "is_clearly_below_other_sorts_of_order": false, "best_other_order_less_best_altermagnet_meV_per_magnetic_atom": 0.0}, "ground_state": {"method": "r²SCAN+U", "program": "dft", "energy_above_hull_meV_per_atom": 69, "magnetic_order": "antiferromagnetic"}, "notes_on_the_results": {"notes": ["In the calculated order, spins are opposed in all of the Ni–Ni pairs at 3.76 Å. The real crystal's pattern can be another.", "It is an altermagnet, of d-wave type. No translation or inversion takes one spin's atoms to the other's, but a twofold rotation does. So the two spins' bands are split, with a sign that changes across two surfaces through Γ. Of the orders that were searched, the best that isn't an altermagnet lies within 0.5 meV per Ni of it, which is too close to rank. That compares the best order of each sort on the structure and k-points of the search's rougher runs, and so leaves out what each gains by relaxing. The two oppose about the same shares of the near pairs of spins, so a list of orders by those shares may show them as one. An order that alternates from cell to cell is no altermagnet. For each of the 5 distinct ways to double the cell, the one that is most like this order was also run, with no atom moved from this order's own relaxed structure. The lowest of those, which alternates across the (100) planes, lies within 0.5 meV per Ni of it, which is too close to rank. The energy that is given for the best other order counts the lowest of the doubled cells too.", "The splittings leave out spin–orbit coupling, and are between each band and the same band of the other spin at its k-point. A mean splitting is over a mesh of 1,009 k-points that is skewed to keep off the planes where symmetry allows no splitting. The largest splitting found in the top 1 eV of the filled states is 0.083 eV, between −0.49 and −0.40 eV from the valence top, at a point near k = (0.39, 0.29, 0.29). Bands are paired in order of energy, which understates a splitting where they cross. Here k is in the reciprocal axes of the conventional cell."]}, "run_times": {"this_property": ["r²SCAN+U single point with band energies, 2 runs (14 atoms, 243 k-points, bands at 252 k-points, spin-polarised): 35 to 40 s each on 16 vCPUs (AMD EPYC).", "r²SCAN+U single point, 6 runs (spin-polarised): from 16 s (14 atoms, 128 k-points) to 49 s (28 atoms, 64 k-points) on 16 vCPUs (AMD EPYC), summing to 3.1 min.", "Together these used 70 vCPU-minutes."]}}